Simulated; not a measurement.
{"formula": "La2Ir4Ga3Ge", "space_group": "P-4m2", "property": "electric field gradients and quadrupole couplings", "method": {"name": "r²SCAN", "program": "dft", "known_error": "These runs use's own PAW data, which differ from the ground state's."}, "notes": ["The gradients are for atoms at rest. Vzz is the tensor's principal value of largest size. A coupling is the size of eQVzz/h, for the isotope's tabulated quadrupole moment Q (Stone, IAEA, INDC(NDS)-0833, 2021). A site's number counts its element's sites in the structure's order.", "Spin–orbit coupling is left out, which can move the gradients at and beside Ir. In our tests it moved some heavy elements' by next to nothing, and Bi's in Bi₂Se₃ by over half."], "caution": "Some of these results are doubtful; see the notes after them.", "values": {"sites": {"La": {"Vzz_1e21_V_per_m2": -0.39, "asymmetry": 0.13, "isotope": "139La", "quadrupole_coupling_size_MHz": 1.92, "highest_NQR_line_MHz": 0.412}, "Ir1": {"Vzz_1e21_V_per_m2": 30.0, "asymmetry": 0.0, "Vzz_axis": "along c", "isotope": "191Ir", "quadrupole_coupling_size_MHz": 593, "highest_NQR_line_MHz": 296}, "Ir2": {"Vzz_1e21_V_per_m2": 29.5, "asymmetry": 0.0, "Vzz_axis": "along c", "isotope": "191Ir", "quadrupole_coupling_size_MHz": 582, "highest_NQR_line_MHz": 291}, "Ir3": {"Vzz_1e21_V_per_m2": 11.4, "asymmetry": 0.99, "isotope": "191Ir", "quadrupole_coupling_size_MHz": 224, "highest_NQR_line_MHz": 129}, "Ga1": {"Vzz_1e21_V_per_m2": -0.77, "asymmetry": 0.0, "isotope": "69Ga", "quadrupole_coupling_size_MHz": 3.19, "highest_NQR_line_MHz": 1.6}, "Ga2": {"Vzz_1e21_V_per_m2": -4.09, "asymmetry": 0.03, "isotope": "69Ga", "quadrupole_coupling_size_MHz": 16.9, "highest_NQR_line_MHz": 8.47}, "Ge": {"Vzz_1e21_V_per_m2": -2.7, "asymmetry": 0.0, "isotope": "73Ge", "quadrupole_coupling_size_MHz": 12.8, "highest_NQR_line_MHz": 2.13}}}, "structure": {"cell": {"a": 4.348, "c": 10.003}, "sites": [["La", "2g", 0, 0.5, 0.2414], ["Ir", "1a", 0, 0, 0], ["Ir", "1b", 0.5, 0.5, 0], ["Ir", "2g", 0, 0.5, 0.6249], ["Ga", "1c", 0.5, 0.5, 0.5], ["Ga", "2g", 0, 0.5, 0.8751], ["Ge", "1d", 0, 0, 0.5]], "relaxed_in": "r²SCAN", "starting_structure": "a calculated one from the Alexandria database"}, "ground_state": {"method": "r²SCAN", "program": "dft", "energy_above_hull_meV_per_atom": 27, "magnetic_order": "none"}, "notes_on_the_results": {"notes": ["By Löwdin's projections in the DFT code, Ir1's d orbitals hold 8.10 electrons, and dxy + dx²−y² − (dxz + dyz)/2 − dz² is −0.19, with z along the axis of Vzz; Ir2's d orbitals hold 8.10 electrons, and dxy + dx²−y² − (dxz + dyz)/2 − dz² is −0.20, with z along the axis of Vzz; Ir3's d orbitals hold 8.16 electrons, and dxy + dx²−y² − (dxz + dyz)/2 − dz² is −0.02, with z along the axis of Vzz. These counts move charge from anions to cations, so they compare only between sites with like neighbours, and to about 0.03 electron. A positive imbalance makes Vzz more positive, but uneven p orbitals, which aren't counted, often outweigh it.", "The gradient at Ir1, Ir2 and Ir3 is less sure than the known error says.", "At La, Ga1, Ga2 and Ge, a coarser mesh of k-points may change the gradient by up to a quarter, or by 0.04 × 10²¹ V/m² where it is small.", "Where the asymmetry is near 1, Vzz's sign and axis say little."]}, "run_times": {"this_property": ["r²SCAN single point with electric field gradients (10 atoms, 2,048 k-points): 2.8 min on 4 vCPUs (Intel Xeon).", "r²SCAN single point with electric field gradients on a coarser k-mesh as a check (10 atoms, 968 k-points): 52 s on 4 vCPUs (Intel Xeon).", "r²SCAN single point (10 atoms, 486 k-points): 44 s on 4 vCPUs (AMD EPYC).", "Together these used 18 vCPU-minutes."]}}